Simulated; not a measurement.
{"formula": "K2Mn2CrO6", "space_group": "C2", "property": "magnetic ground state among collinear orders", "method": {"name": "r²SCAN+U (U = 1.7 eV on Mn and 1 eV on Cr)", "program": "dft", "known_error": "On oxides and halides with a U in our tests, it told rightly whether a magnet has a net moment or is an antiferromagnet in 158 of 184, missed measured ordered moments by 0.3 μB on average, and gave an order to 10 of 11 that really have none. Its competing phases and elements may have used any of our builds. Put on one zero, their energies agreed within 0.13 meV per atom in nine of ten, but about one magnetic run in fifty ended in another state."}, "notes": ["The moments are spins alone, and a site's is that within a sphere whose radius is about 0.4 of its atom's shortest bond.", "A label such as Mn1 counts that element's sites, in the structure's order.", "In our tests on oxides, the gap in r²SCAN with a U missed measured ones by 0.5 eV on average, and was about as often too wide as too narrow.", "With a U, an order of the d orbitals can distort a crystal far more than it really does."], "caution": "Some of these results are doubtful; see the notes after them.", "values": {"magnetic_order": "ferrimagnetic", "kind_of_order_is_decided_in_this_method": false, "net_moment_μB_per_formula_unit": 2.0, "magnetisation_T": 0.16, "site_moments_μB": {"Mn1": 2.69, "Mn2": -3.34, "Cr": 2.4, "O1": -0.07}, "list_of_orders_from_another_structure_or_filling": [{"order": "parallel spins", "energy_meV_per_magnetic_atom": 0}, {"order": "spins opposed in none of the Mn–Mn pairs at 2.91 Å, none of the Cr–Mn pairs at 2.94 Å, none of the Mn–Mn pairs at 3.03 Å, all of the Cr–Mn pairs at 6.36 Å, all of the Mn–Mn pairs at 6.37 Å and all at 6.40 Å", "energy_meV_per_magnetic_atom": 0.3}, {"order": "spins opposed in half of the Mn–Mn pairs at 2.91 Å, half of the Cr–Mn pairs at 2.94 Å, 1/4 of the Mn–Mn pairs at 3.03 Å, 1/4 of the Cr–Mn pairs at 6.36 Å, 1/4 of the Mn–Mn pairs at 6.37 Å and half at 6.40 Å", "energy_meV_per_magnetic_atom": 16.6}, {"order": "spins opposed in all of the Mn–Mn pairs at 2.91 Å, half of the Cr–Mn pairs at 2.94 Å, none of the Mn–Mn pairs at 3.03 Å, half of the Cr–Mn pairs at 6.36 Å, none of the Mn–Mn pairs at 6.37 Å and none at 6.40 Å", "energy_meV_per_magnetic_atom": 17.9}, {"order": "Cr opposed to Mn (spins opposed in none of the Mn–Mn pairs at 2.91 Å, all of the Cr–Mn pairs at 2.94 Å, none of the Mn–Mn pairs at 3.03 Å, all of the Cr–Mn pairs at 6.36 Å, none of the Mn–Mn pairs at 6.37 Å and none at 6.40 Å)", "energy_meV_per_magnetic_atom": 32}, {"order": "the ground state's order (spins opposed in all of the Mn–Mn pairs at 2.91 Å, half of the Cr–Mn pairs at 2.94 Å, all of the Mn–Mn pairs at 3.03 Å, half of the Cr–Mn pairs at 6.36 Å, all of the Mn–Mn pairs at 6.37 Å and none at 6.40 Å)", "energy_meV_per_magnetic_atom": 34}]}, "structure": {"cell": {"a": 5.244, "b": 8.754, "c": 6.425, "beta": 106.67}, "sites": [["K", "2a", 0, 0, 0], ["K", "2a", 0, 0.3381, 0], ["Mn", "2b", 0, 0.5004, 0.5], ["Mn", "2b", 0, 0.833, 0.5], ["Cr", "2b", 0, 0.1704, 0.5], ["O", "4c", 0.1974, 0.3427, 0.672], ["O", "4c", 0.2174, 0.6664, 0.6607], ["O", "4c", 0.2285, 0.9993, 0.6591]], "relaxed_in": "r²SCAN+U (U = 1.7 eV on Mn and 1 eV on Cr)", "starting_structure": "a calculated one from the Alexandria database"}, "ground_state": {"method": "r²SCAN+U", "program": "dft", "energy_above_hull_meV_per_atom": 22}, "notes_on_the_results": {"notes": ["The lowest orders lie so close that the rougher and the final runs rank them differently, so the kind of order isn't decided.", "By their coarse meshes of k-points, the list's energies can be several meV off.", "The runs in the list of orders had another structure, spin state or filling of the orbitals than the ground state, so their energies don't measure the coupling of its spins.", "The crystal's relaxation began in space group C2/m with 11 atoms in the primitive cell, and didn't keep that symmetry.", "Spins are parallel out to 2.89 Å, and opposed in all of the Mn1–Mn2 pairs at 2.91 Å and in all of the Cr–Mn2 pairs at 2.95 Å.", "This is the lowest state found from 15 collinear starts. The list's distances and energies, per Mn or Cr atom, are from rougher runs with fewer k-points, on the structure to which parallel spins first relaxed. With the two compared states relaxed and with the full k-points, this state lies 0.7 meV per Mn or Cr atom below parallel spins. The list leaves out further states, from +24 up. In the list, the states at 0, +0.3, +16.6, +17.9 and +32 are metals.", "This order ends lower than in the list, after a relaxation that shifts atoms by up to 0.10 Å.", "Parallel spins gain 63 meV per Mn or Cr atom by a distortion that changes the crystal's symmetry, to which an opposed order led, and the comparison allows for that.", "The electrons with a U may settle in several states, and this is the lowest that a search found in this cell. The orbitals with a U have less symmetry than the starting structure, and the atoms were free to follow."]}}